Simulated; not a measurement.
{"material": "Pt(111) on TiO₂(101) (anatase structure)", "family": "metal films on oxides and halides", "design": {"metal": "Pt(111)", "substrate": "anatase(101)"}, "interface": "Pt(111) on TiO₂(101) (anatase structure)", "metal_structure": "fcc", "model": "A clean film on a clean face, at 0 K. It is strained to a common cell with at least six of its atoms to a layer, and never to a smaller one or a multiple of that, even where the two lattices match, so it usually meets the face at many different sites. The work of adhesion is the work to part them, or twice the metal's surface energy if that is less. The contact angle follows from it by the Young–Dupré equation.", "method": "r²SCAN+rVV10 with PAW at 450 eV, in the DFT code. The learned potential PET-MAD searched for the face's reconstruction and the film's placing, and DFT relaxed the lowest that it found, with the ceramic's lower half held and the film's outer layers rigid. There is no dipole correction. Each material's crystal and surface energy, and an insulator's band edges, were calculated once beforehand, and aren't among this design's timed runs.", "check_against_measurements": {"summary": "The work of adhesion was compared with published wetting, mostly read at second hand (Harding 1970, Ogino 1973, Li 1992, Gladkikh 2015, and others). Nearly all is of liquid drops, whose works were divided by 0.78, the median ratio of the liquids' measured tensions to the calculated surface energies. On 46 pairs, changes were 0.73 J/m² off, against 0.84 for predicting none, but changes of substrate alone were no better than predicting none, and Fe, Co and Ni on silica came out about 1 J/m² too low. So the least change is supported only for a change of metal. A single contact angle, fitted to all pairs, does better, at 0.60. Pairs that reacted in the laboratory were left out, though some are allowed here, such as Ti on MgO. The angle was not scored, and the height and the barrier are unchecked. Three pairs that were found later, on Y₂O₃ and BaTiO₃, were missed by 0.4 to 0.6 J/m², and leave those figures nearly as they are. Only 16 of the listed crystals were compared, so the rest are unchecked, as are films of Sb, Bi and compounds.", "properties": {"work of adhesion": {"bar": "missed, with an error in a change of 0.73 J/m² where at most 0.45 was allowed, and 73% of signs right where 80% were needed", "least_change_taken_as_resolved": "0.8 J/m²"}}, "failed": {"a work of adhesion's change between two substrates": "an error in a change of 0.68 J/m², against a bar of 0.45 and 0.60 for predicting no change"}}, "warnings": ["A barrier below about 1 eV may be no barrier at all, since r²SCAN's Fermi level stops near its own conduction edge, which lies up to 0.8 eV below HSE06's.", "There is no Hubbard U, and no spin unless the metal is a magnet, so electrons that pass to the oxide's cations are poorly described."], "work_of_adhesion_J_per_m2": 0.8, "work_to_part_J_per_m2": 0.8, "work_to_part_before_sides_relax_J_per_m2": 1.17, "work_to_part_by_PET_MAD_J_per_m2": 0.37, "given_back_as_sides_relax_J_per_m2": {"film": 0.06, "ceramic": 0.31}, "contact_angle_degrees": 128, "metal_surface_energy_J_per_m2": 2.1, "ceramic_surface_energy_mean_of_both_faces_J_per_m2": 0.91, "first_layer_above_highest_ceramic_atom_angstrom": 2.07, "first_layer_to_nearest_ceramic_atom": {"Pt–O": {"least_angstrom": 2.11, "mean_angstrom": 2.7, "film_atoms": 12, "film_atoms_near_the_least": 4, "near_means_within_angstrom": 0.35}, "Pt–Ti": {"least_angstrom": 2.65, "mean_angstrom": 3.32, "film_atoms": 12, "film_atoms_near_the_least": 1, "near_means_within_angstrom": 0.35}}, "in_the_top_angstrom_of_a_cell_of_the_bare_face": "2 O and 1 Ti", "area_angstrom2": 77.4, "film_principal_strains": [-0.0086, -0.0252], "angle_as_laid_between_film_shortest_in_plane_bond_and_face_shortest_repeat_degrees": 9.1, "k_mesh": [5, 2, 1], "electron_barrier_with_HSE06_edges_eV": 0.59, "ceramic_HSE06_gap_on_its_mesh_eV": 3.67, "barrier_range_over_the_middle_atoms_eV": 0.24, "barrier_definition": "The bulk's HSE06 conduction edge, lined up on the electrostatic potential at the slab's middle atoms, less the slab's r²SCAN+rVV10 Fermi level. The range is the span of those atoms' line-ups. That span is between single sites of a thin, relaxed slab, and isn't the mean's error. In 173 test designs the innermost atoms alone moved the mean by at most about 0.25 eV.", "bulk_HSE06_and_r2SCAN_edges_seconds_on_16_CPUs": 140, "structure_relaxed_by_PET_MAD": {"cell_angstrom": [[-4.156, 3.543, 0.0], [-9.377, -10.629, 0.0], [0.0, 0.0, 29.378]], "elements": ["O", "O", "O", "O", "Ti", "Ti", "Ti", "Ti", "O", "O", "O", "O", "O", "O", "O", "O", "Ti", "Ti", "Ti", "Ti", "O", "O", "O", "O", "O", "O", "O", "O", "Ti", "Ti", "Ti", "Ti", "O", "O", "O", "O", "O", "O", "O", "O", "Ti", "Ti", "Ti", "Ti", "O", "O", "O", "O", "O", "O", "O", "O", "Ti", "Ti", "Ti", "Ti", "O", "O", "O", "O", "O", "O", "O", "O", "Ti", "Ti", "Ti", "Ti", "O", "O", "O", "O", "Pt", "Pt", "Pt", "Pt", "Pt", "Pt", "Pt", "Pt", "Pt", "Pt", "Pt", "Pt", "Pt", "Pt", "Pt", "Pt", "Pt", "Pt", "Pt", "Pt", "Pt", "Pt", "Pt", "Pt", "Pt", "Pt", "Pt", "Pt", "Pt", "Pt", "Pt", "Pt", "Pt", "Pt", "Pt", "Pt", "Pt", "Pt", "Pt", "Pt", "Pt", "Pt", "Pt", "Pt", "Pt", "Pt", "Pt", "Pt"], "positions_angstrom": [[-8.068, -5.076, 5.5], [-6.762, -1.533, 5.5], [-9.373, -8.618, 5.5], [-5.457, 2.01, 5.5], [-9.578, -4.518, 6.312], [-4.117, -4.518, 6.312], [-10.883, -8.061, 6.312], [-2.812, -0.976, 6.312], [-10.72, -6.11, 6.119], [-9.415, -2.567, 6.119], [-2.648, 0.976, 6.119], [-3.954, -2.567, 6.119], [-7.262, -7.383, 6.902], [-5.957, -3.84, 6.902], [-12.723, -7.383, 6.902], [-4.652, -0.298, 6.902], [-8.262, -9.027, 6.95], [-6.956, -5.484, 6.95], [-4.346, 1.602, 6.95], [-5.651, -1.941, 6.95], [-8.734, -4.829, 7.853], [-7.429, -1.286, 7.853], [-10.04, -8.372, 7.853], [-1.968, -1.286, 7.853], [-12.087, -5.606, 8.957], [-6.627, -5.606, 8.957], [-4.016, 1.48, 8.957], [-5.321, -2.063, 8.957], [-8.311, -4.986, 9.723], [-7.006, -1.443, 9.723], [-9.616, -8.528, 9.723], [-1.545, -1.443, 9.723], [-9.312, -6.629, 9.87], [-8.007, -3.086, 9.87], [-1.241, 0.457, 9.87], [-6.702, 0.457, 9.87], [-10.06, -4.34, 10.45], [-4.603, -4.341, 10.396], [-11.373, -7.882, 10.4], [-3.295, -0.799, 10.423], [-11.09, -5.982, 10.526], [-5.619, -5.974, 10.514], [-3.01, 1.112, 10.509], [-4.326, -2.433, 10.501], [-8.621, -8.913, 11.32], [-7.292, -5.337, 11.312], [-4.671, 1.722, 11.337], [-6.002, -1.845, 11.332], [-10.747, -6.173, 12.481], [-9.384, -2.512, 12.486], [-2.564, 0.971, 12.459], [-3.931, -2.618, 12.436], [-8.309, -8.996, 13.268], [-7.041, -5.456, 13.25], [-4.318, 1.552, 13.282], [-5.662, -1.972, 13.296], [-8.076, -7.074, 13.285], [-6.696, -3.565, 13.441], [-13.375, -7.162, 13.451], [-5.355, -0.071, 13.309], [-8.741, -4.809, 14.009], [-7.387, -1.3, 14.075], [-10.03, -8.398, 14.044], [-1.875, -1.351, 14.038], [-9.8, -6.448, 14.037], [-8.539, -2.881, 14.056], [-1.667, 0.58, 14.006], [-2.975, -2.934, 13.943], [-11.353, -5.616, 14.788], [-6.078, -5.963, 14.796], [-3.318, 0.966, 14.81], [-4.506, -2.276, 14.8], [-12.103, -7.712, 17.002], [-14.195, -5.949, 16.902], [-14.722, -8.599, 16.933], [-15.254, -11.249, 16.94], [-16.787, -6.808, 16.869], [-17.357, -9.526, 16.849], [-17.807, -12.172, 16.972], [-18.326, -14.813, 16.911], [-19.924, -10.379, 16.976], [-20.416, -13.035, 16.796], [-11.63, -5.093, 16.808], [-13.654, -3.283, 16.834], [-10.799, -6.344, 19.291], [-12.857, -4.588, 19.194], [-13.459, -7.205, 19.312], [-14.012, -9.844, 19.285], [-15.512, -5.427, 19.328], [-16.11, -8.046, 19.211], [-16.622, -10.7, 19.234], [-17.109, -13.423, 19.327], [-18.689, -8.958, 19.307], [-19.18, -11.646, 19.318], [-19.671, -14.33, 19.268], [-21.722, -12.584, 19.18], [-9.659, -4.986, 21.611], [-11.737, -3.215, 21.611], [-12.261, -5.872, 21.611], [-12.784, -8.529, 21.611], [-14.338, -4.101, 21.611], [-14.862, -6.758, 21.611], [-15.386, -9.415, 21.611], [-15.91, -12.072, 21.611], [-17.464, -7.644, 21.611], [-17.988, -10.301, 21.611], [-18.512, -12.958, 21.611], [-20.59, -11.186, 21.611], [-11.743, -7.348, 23.878], [-13.82, -5.577, 23.878], [-14.344, -8.234, 23.878], [-14.868, -10.891, 23.878], [-16.422, -6.463, 23.878], [-16.946, -9.12, 23.878], [-17.47, -11.777, 23.878], [-17.994, -14.434, 23.878], [-19.548, -10.006, 23.878], [-20.072, -12.663, 23.878], [-11.219, -4.691, 23.878], [-13.297, -2.92, 23.878]]}, "structure_relaxed_by_DFT": {"cell_angstrom": [[-4.156, 3.543, 0.0], [-9.377, -10.629, 0.0], [0.0, 0.0, 29.378]], "elements": ["O", "O", "O", "O", "Ti", "Ti", "Ti", "Ti", "O", "O", "O", "O", "O", "O", "O", "O", "Ti", "Ti", "Ti", "Ti", "O", "O", "O", "O", "O", "O", "O", "O", "Ti", "Ti", "Ti", "Ti", "O", "O", "O", "O", "O", "O", "O", "O", "Ti", "Ti", "Ti", "Ti", "O", "O", "O", "O", "O", "O", "O", "O", "Ti", "Ti", "Ti", "Ti", "O", "O", "O", "O", "O", "O", "O", "O", "Ti", "Ti", "Ti", "Ti", "O", "O", "O", "O", "Pt", "Pt", "Pt", "Pt", "Pt", "Pt", "Pt", "Pt", "Pt", "Pt", "Pt", "Pt", "Pt", "Pt", "Pt", "Pt", "Pt", "Pt", "Pt", "Pt", "Pt", "Pt", "Pt", "Pt", "Pt", "Pt", "Pt", "Pt", "Pt", "Pt", "Pt", "Pt", "Pt", "Pt", "Pt", "Pt", "Pt", "Pt", "Pt", "Pt", "Pt", "Pt", "Pt", "Pt", "Pt", "Pt", "Pt", "Pt"], "positions_angstrom": [[-8.068, -5.076, 5.5], [-6.762, -1.533, 5.5], [-9.373, -8.618, 5.5], [-5.457, 2.01, 5.5], [-9.578, -4.518, 6.312], [-4.117, -4.518, 6.312], [-10.883, -8.061, 6.312], [-2.812, -0.976, 6.312], [-10.72, -6.11, 6.119], [-9.415, -2.567, 6.119], [-2.648, 0.976, 6.119], [-3.954, -2.567, 6.119], [-7.262, -7.383, 6.902], [-5.957, -3.84, 6.902], [-12.723, -7.383, 6.902], [-4.652, -0.298, 6.902], [-8.262, -9.027, 6.95], [-6.956, -5.484, 6.95], [-4.346, 1.602, 6.95], [-5.651, -1.941, 6.95], [-8.734, -4.829, 7.853], [-7.429, -1.286, 7.853], [-10.04, -8.372, 7.853], [-1.968, -1.286, 7.853], [-12.087, -5.606, 8.957], [-6.627, -5.606, 8.957], [-4.016, 1.48, 8.957], [-5.321, -2.063, 8.957], [-8.311, -4.986, 9.723], [-7.006, -1.443, 9.723], [-9.616, -8.528, 9.723], [-1.545, -1.443, 9.723], [-9.312, -6.629, 9.87], [-8.007, -3.086, 9.87], [-1.241, 0.457, 9.87], [-6.702, 0.457, 9.87], [-10.06, -4.336, 10.451], [-4.602, -4.34, 10.392], [-11.379, -7.881, 10.403], [-3.3, -0.799, 10.41], [-11.082, -5.984, 10.565], [-5.616, -5.976, 10.54], [-3.006, 1.115, 10.526], [-4.32, -2.432, 10.509], [-8.636, -8.893, 11.309], [-7.298, -5.325, 11.307], [-4.679, 1.731, 11.332], [-6.006, -1.839, 11.322], [-10.773, -6.144, 12.478], [-9.395, -2.498, 12.486], [-2.574, 0.954, 12.448], [-3.928, -2.603, 12.425], [-8.305, -8.972, 13.243], [-7.065, -5.435, 13.243], [-4.311, 1.559, 13.275], [-5.662, -1.958, 13.274], [-8.107, -7.043, 13.278], [-6.713, -3.543, 13.432], [-13.376, -7.154, 13.442], [-5.365, -0.062, 13.296], [-8.754, -4.785, 14.026], [-7.397, -1.281, 14.068], [-10.06, -8.384, 14.003], [-1.854, -1.354, 14.078], [-9.802, -6.44, 14.107], [-8.546, -2.859, 14.076], [-1.646, 0.591, 14.007], [-2.978, -2.926, 13.944], [-11.378, -5.559, 14.766], [-6.095, -5.934, 14.776], [-3.313, 0.97, 14.786], [-4.512, -2.271, 14.766], [-12.11, -7.664, 16.945], [-14.209, -5.908, 16.819], [-14.744, -8.541, 16.908], [-15.259, -11.187, 16.918], [-16.821, -6.748, 16.85], [-17.381, -9.473, 16.827], [-17.798, -12.141, 16.903], [-18.308, -14.787, 16.867], [-19.918, -10.347, 16.928], [-20.393, -13.019, 16.789], [-11.609, -5.068, 16.805], [-13.638, -3.247, 16.719], [-10.817, -6.323, 19.216], [-12.897, -4.567, 19.145], [-13.466, -7.191, 19.232], [-14.004, -9.836, 19.227], [-15.521, -5.414, 19.239], [-16.108, -8.046, 19.177], [-16.625, -10.704, 19.207], [-17.121, -13.413, 19.251], [-18.692, -8.962, 19.235], [-19.194, -11.644, 19.234], [-19.691, -14.312, 19.192], [-21.75, -12.563, 19.146], [-9.679, -4.996, 21.523], [-11.757, -3.225, 21.523], [-12.281, -5.882, 21.523], [-12.805, -8.539, 21.523], [-14.358, -4.111, 21.523], [-14.882, -6.768, 21.523], [-15.406, -9.425, 21.523], [-15.93, -12.082, 21.523], [-17.484, -7.654, 21.523], [-18.008, -10.311, 21.523], [-18.532, -12.968, 21.523], [-20.61, -11.196, 21.523], [-11.763, -7.358, 23.789], [-13.84, -5.587, 23.789], [-14.364, -8.244, 23.789], [-14.888, -10.901, 23.789], [-16.442, -6.472, 23.789], [-16.966, -9.13, 23.789], [-17.49, -11.787, 23.789], [-18.014, -14.444, 23.789], [-19.568, -10.015, 23.789], [-20.092, -12.673, 23.789], [-11.239, -4.701, 23.789], [-13.317, -2.93, 23.789]]}, "run_times": ["search of a film's placings with PET-MAD (120 atoms): 134 s on 16 vCPUs (AMD EPYC).", "r²SCAN+rVV10 relaxation of a slab, 5 runs (48 to 120 atoms): 74 to 300 s each on 16 vCPUs (AMD EPYC).", "r²SCAN+rVV10 levels of a slab (120 atoms): 139 s on 16 vCPUs (Intel Xeon)."]}